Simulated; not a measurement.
{"formula": "K2Li3FeO4", "space_group": "P2_1/c", "property": "relaxed structure and formation energy", "method": {"name": "r²SCAN+U (U = 2.5 eV on Fe)", "program": "dft", "known_error": "On oxides and halides with a U in our tests, it missed measured formation enthalpies by 0.03 eV per atom and volumes by 1% on average. Its competing phases and elements may have used any of our builds. Put on one zero, their energies agreed within 0.13 meV per atom in nine of ten, but about one magnetic run in fifty ended in another state."}, "notes": ["A learned potential took the relaxation's first steps, and DFT finished it. No distortion of lower symmetry was looked for, except any that an order of spins or orbitals brings, so the crystal may be unstable against one.", "The hull is built from a list of measured and predicted phases of these elements, in the same method. Most of those were relaxed by a learned potential and then loosely by DFT, which in a few left the potential's cell as it was.", "The energies of the metals with a U, and of O₂, F₂ and Cl₂, each have a shift that is fitted to measured formation enthalpies.", "A label such as K1 counts that element's sites, in the structure's order.", "The formation energy is relative to bcc K, bcc Li, Fe's fitted energy and O₂'s fitted energy.", "Our list of phases has no other structure of this formula, so none was compared.", "In our tests on oxides, the gap in r²SCAN with a U missed measured ones by 0.5 eV on average, and was about as often too wide as too narrow.", "r²SCAN+U can choose the wrong magnetic order, or give one to a crystal that really has none."], "structure": {"cell": {"a": 5.546, "b": 8.745, "c": 10.975, "beta": 111.3}, "sites": [["K", "4e", 0.2019, 0.007, 0.3605], ["K", "4e", 0.2182, 0.2257, 0.6081], ["Li", "4e", 0.1194, 0.7386, 0.7007], ["Li", "4e", 0.1256, 0.0079, 0.9286], ["Li", "4e", 0.404, 0.5349, 0.2967], ["Fe", "4e", 0.4001, 0.712, 0.563], ["O", "4e", 0.2426, 0.549, 0.6225], ["O", "4e", 0.2418, 0.1763, 0.8553], ["O", "4e", 0.265, 0.6895, 0.3791], ["O", "4e", 0.2803, 0.6063, 0.1154]], "relaxed_in": "r²SCAN+U (U = 2.5 eV on Fe)", "before_relaxation": {"source": "a calculated one from the Materials Project", "space_group": "P2_1/c", "cell": {"a": 5.641, "b": 8.896, "c": 11.154, "beta": 111.03}, "sites": [["K", "4e", 0.2065, 0.0069, 0.3616], ["K", "4e", 0.2204, 0.228, 0.6101], ["Li", "4e", 0.1178, 0.739, 0.7006], ["Li", "4e", 0.1267, 0.0082, 0.929], ["Li", "4e", 0.4036, 0.5341, 0.2971], ["Fe", "4e", 0.3983, 0.7118, 0.5631], ["O", "4e", 0.2419, 0.5496, 0.6227], ["O", "4e", 0.2454, 0.1772, 0.8562], ["O", "4e", 0.2652, 0.6902, 0.3802], ["O", "4e", 0.282, 0.6069, 0.1161]]}}, "values": {"formation_energy_eV_per_atom": -1.872, "energy_above_hull_meV_per_atom": 0, "band_gap_eV": 3.45, "gap_is_direct": true, "least_direct_gap_eV": 3.45, "density_g_per_cm3": 2.93, "volume_Å3_per_atom": 12.4, "magnetic_order": "antiferromagnetic", "kind_of_order_is_decided_in_this_method": true, "net_moment_μB_per_formula_unit": 0.0, "dimensions_of_bonding": 3, "is_polar": false, "nearest_neighbours_Å": {"Fe–O": 1.88, "Li–O": 1.9, "K–Li": 2.7, "K–O": 2.7}, "neighbours": {"K1": "5 Li at 2.70 to 3.25 Å, 7 O at 2.75 to 3.16 Å, 1 Fe at 3.20 Å and 2 K at 3.20 and 3.30 Å [1 more O at 3.35 Å]", "K2": "7 O at 2.70 to 3.13 Å, 6 Li at 2.88 to 3.28 Å, 2 K at 3.20 and 3.30 Å and 2 Fe at 3.30 and 3.35 Å [1 more O at 3.48 Å]", "Li1": "4 O at 1.93 to 2.09 Å, 2 Li at 2.51 and 2.55 Å, 1 Fe at 2.54 Å and 2 K at 2.70 and 2.78 Å", "Li2": "4 O at 1.90 to 2.05 Å, 3 Li (1 at 2.45, 1 at 2.50 and 1 at 2.55 Å), 1 Fe at 2.56 Å and 3 K (1 at 2.97, 1 at 3.03 and 1 at 3.05 Å) [LiO₄ tetrahedron, angles 94 to 127°]", "Li3": "4 O (3 at 1.94 to 1.98 and 1 at 2.25 Å) [LiO₄, with angles of 90 to 123°]", "Fe": "4 O (1 at 1.88, 2 at 1.89 and 1 at 1.91 Å) [FeO₄ tetrahedron, angles 104 to 116°]", "O1": "1 Fe at 1.91 Å, 4 Li at 1.94 to 2.09 Å and 2 K at 2.75 and 2.83 Å", "O2": "1 Fe at 1.88 Å, 3 Li (1 at 1.90, 1 at 1.95 and 1 at 2.25 Å) and 3 K (1 at 2.70, 1 at 2.78 and 1 at 2.95 Å)", "O3": "1 Fe at 1.89 Å, 3 Li (1 at 1.93, 1 at 1.94 and 1 at 2.04 Å) and 3 K (1 at 2.80, 1 at 2.83 and 1 at 2.91 Å)", "O4": "1 Fe at 1.89 Å, 2 Li at 1.96 and 2.03 Å and 5 K at 2.85 to 3.13 Å"}, "lowest_mixture_of_other_formulas": [{"formula": "K4Fe2O5", "space_group": "P2_1/c", "share_of_atoms": 0.55, "formation_energy_eV_per_atom": -1.716, "structure_is_from": "the Materials Project"}, {"formula": "Li2O", "space_group": "Fm-3m", "share_of_atoms": 0.45, "formation_energy_eV_per_atom": -2.031, "structure_is_from": "the Materials Project"}], "energy_above_that_mixture_meV_per_atom": -14}, "notes_on_the_results": {"notes": ["Through their 4 O, Li1 and Li3 each share edges with 2 Li and 1 Fe, and corners with 4 Li (Li–O–Li 105 to 146°) and 2 Fe. Through its 4 O, Li2 shares edges with 3 Li and 1 Fe, and corners with 4 Li (Li–O–Li 105 to 146°) and 2 Fe. Through its 4 O, Fe shares edges with 3 Li, and corners with 6 Li. That count leaves out K.", "The relaxed crystal is itself among the listed phases, one from the Materials Project, and the Materials Project or the COD lists a sample in its space group.", "Occupations of the d shells' natural orbitals, out of 1 for each spin, with U = 2.5 eV on Fe: Fe, majority 1.00 × 2, 0.99 × 3 and minority 0.23 × 2, 0.22, 0.14 × 2.", "The band gap is direct, at the zone-boundary point k = (0, 0, 0.5). Here k is in the reciprocal axes of the conventional cell."]}, "run_times": {"relaxation_and_ground_state": ["The learned potential PET-OMat, first guess at the structure, which DFT may not use (40 atoms): 9 s on 4 vCPUs (Intel Xeon).", "r²SCAN+U single point, 20 runs (spin-polarised): from 12 s (40 atoms, 24 k-points, light settings) to 2.0 min (40 atoms, 84 k-points) on 16 vCPUs, summing to 9.9 min.", "r²SCAN+U single point (40 atoms, 24 k-points, light settings): 37 s on 4 vCPUs (AMD EPYC).", "r²SCAN+U relaxation (40 atoms, 24 k-points, spin-polarised, 5 steps): 27 s on 16 vCPUs (AMD EPYC).", "r²SCAN+U single point with band energies, 2 runs (40 atoms, 84 k-points, spin-polarised): 78 s (bands at 17 k-points) and 2.3 min (bands at 74 k-points) on 16 vCPUs (AMD EPYC).", "Together these used 3.8 vCPU-hours."]}}